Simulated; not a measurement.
{"formula": "Y2.5Sc2.5Ge3", "space_group": "P6_3/mcm", "property": "random alloy", "of": {"alloy": "(Y1-xScx)5Ge3", "x": 0.5}, "method": {"name": "r²SCAN on a special quasirandom cell of 64 atoms, at 0 K and without the entropy of mixing", "program": "The DFT code, and icet 4.0 for the arrangement", "known_error": "We have no test on such alloys, and in our tests on eight alloys of two metals, the mixing energy missed the measured or fitted one by 17 meV per atom on average, and by 48 in Cu–Au."}, "notes": ["Neither end member was found to have moments, and the cell was calculated without spin.", "Y is spread evenly over 2 kinds of site, though real atoms may prefer one.", "The formation energy is relative to hcp Y (ferromagnetic in r²SCAN, unlike the real metal; the moments lower that metal by about 40 meV per Y atom), hcp Sc (ferromagnetic in r²SCAN, unlike the real metal; the moments lower that metal by about 40 meV per Sc atom) and diamond Ge."], "structure": {"cell": {"a": 8.22, "c": 6.207}, "sites": [[{"Y": 0.5, "Sc": 0.5}, "4d", "1/3", "2/3", 0], [{"Y": 0.5, "Sc": 0.5}, "6g", 0.2424, 0, 0.25], ["Ge", "6g", 0.6066, 0, 0.25]], "relaxed_in": "r²SCAN", "starting_structure": "one between the relaxed Y5Ge3 and Sc5Ge3, both begun in the structure of Y5Ge3, which is a calculated one from the Materials Project"}, "values": {"mixing_energy_meV_per_atom": 32.5, "interaction_parameter_eV_per_shared_site": 0.208, "formation_energy_eV_per_atom": -0.891, "density_g_per_cm3": 5.05, "volume_Å3_per_atom": 22.7, "volume_above_vegards_law_percent": 0.7}, "ground_state": {"method": "r²SCAN", "program": "dft", "energy_above_hull_meV_per_atom": 33}, "notes_on_the_results": {"notes": ["The mixing energy takes the end members on the cell's own k-points, and would be 32.5 meV per atom with them on their usual meshes. In our tests on small cells of metals, the k-points left errors of up to 4 meV per atom in the mixing energy.", "The structure is the supercell's average, in Y5Ge3's symmetry, and the atoms lie up to 0.24 Å from its sites. A learned potential took the relaxation's first steps, and DFT finished it."]}, "run_times": {"this_property": ["r²SCAN single point, 11 runs: from 9 s (16 atoms, 150 k-points, light settings) to 6.8 min (32 atoms, 75 k-points, spin-polarised, light settings) on 4 vCPUs, summing to 13 min.", "r²SCAN relaxation (16 atoms, 150 k-points, 4 steps): 14 s on 4 vCPUs (AMD EPYC 9R45).", "r²SCAN single point with band energies (16 atoms, 150 k-points, bands at 68 k-points): 26 s on 4 vCPUs (Intel Xeon 6975P-C).", "The learned potential PET-MAD, first guess at the structure, which DFT may not use (16 atoms): 12 s on 4 vCPUs (AMD EPYC).", "r²SCAN single point, 9 runs (16 atoms): from 18 s (150 k-points, light settings) to 1.9 min (288 k-points) on 4 vCPUs (AMD EPYC), summing to 8.1 min.", "r²SCAN single point, 7 runs: from 10 s (16 atoms, 441 k-points) to 4.3 min (64 atoms, 72 k-points) on 16 vCPUs (AMD EPYC), summing to 7.0 min.", "r²SCAN relaxation, 2 runs: 10 s (16 atoms, 175 k-points, 5 steps) and 4.0 min (64 atoms, 36 k-points, 4 steps) on 16 vCPUs (AMD EPYC).", "r²SCAN single point with band energies (16 atoms, 175 k-points, bands at 92 k-points): 14 s on 16 vCPUs (AMD EPYC).", "The learned potential PET-MAD, relaxations of the shaken end members, with the choice of their supercell (64 atoms): 30 s on 4 vCPUs (AMD EPYC).", "icet and the learned potential PET-MAD, search for a special quasirandom structure, and its relaxation to start DFT from (64 atoms): 45 s on 4 vCPUs (AMD EPYC).", "Together these used 4.6 vCPU-hours.", "Its runs, timed or not, include those on its pure end members."]}}